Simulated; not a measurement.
{"formula": "In2GeTe", "space_group": "I-42d", "property": "Raman spectrum", "method": {"name": "harmonic modes at Γ, from force constants by displacements in r²SCAN+rVV10, and Born charges and Raman tensors by perturbation theory in r²SCAN, with Placzek's formula for a powder's areas at 532 nm and 300 K, off resonance", "program": "The DFT code, with our own scripts for the modes, their symmetries and their areas", "known_error": "In our tests on 40 insulators, half of 110 measured Raman lines were met within 1.4%, and nine in ten within 7%."}, "notes": ["Strongest means of largest area. Widths aren't calculated, and a narrow line may stand taller.", "Only a few kinds of bond are examined in naming a mode's motion, so it may also stretch others.", "Polar modes are given at their transverse frequencies, with only the Raman area that is scattered within about 15 cm⁻¹ of those. Their longitudinal and oblique waves scatter at other frequencies, and are left out of the lines, the total and the shares.", "Stability away from Γ wasn't calculated.", "The values leave out spin–orbit coupling.", "The remaining notes are on the crystal's structure and ground state.", "The ground state's two gaps alone don't show whether spin–orbit coupling has inverted the bands.", "With spin–orbit coupling a gap in r²SCAN+rVV10 is usually too narrow, unless the bands are inverted, so it needn't be nearer the real one than the gap without."], "caution": "Some of these results are doubtful; see the notes after them.", "structure": {"cell": {"a": 6.358, "c": 12.747}, "sites": [["In", "8d", 0.206, 0.25, 0.125], ["Ge", "4a", 0, 0, 0], ["Te", "4b", 0, 0, 0.5]], "relaxed_in": "r²SCAN+rVV10", "starting_structure": "a calculated one from the Alexandria database"}, "values": {"lines_allowed_by_symmetry": 13, "strongest_line_cm-1": null, "strongest_line_percent_of_area": null, "strongest_line_efficiency_1e-9_per_cm_per_sr": null, "total_efficiency_1e-9_per_cm_per_sr": null, "lines": [{"frequency_cm-1": 39, "symmetry": "E", "area_percent_of_strongest": null, "kinetic_energy_and_motion": "In 66%, Te 25%"}, {"frequency_cm-1": 56, "symmetry": "E", "area_percent_of_strongest": null, "kinetic_energy_and_motion": "In 69%, Ge 25%"}, {"frequency_cm-1": 64, "symmetry": "B1", "area_percent_of_strongest": null, "kinetic_energy_and_motion": "In 64%, Te 25%"}, {"frequency_cm-1": 66, "symmetry": "B2", "area_percent_of_strongest": null, "kinetic_energy_and_motion": "In 63%, Ge 20%, Te 18%"}, {"frequency_cm-1": 122, "symmetry": "E", "area_percent_of_strongest": null, "kinetic_energy_and_motion": "Te 72%, In 17%"}, {"frequency_cm-1": 122, "symmetry": "B1", "area_percent_of_strongest": null, "kinetic_energy_and_motion": "Te 75%, In 21%"}, {"frequency_cm-1": 126, "symmetry": "B2", "area_percent_of_strongest": null, "kinetic_energy_and_motion": "Te 52%, In 47%"}, {"frequency_cm-1": 129, "symmetry": "A1", "area_percent_of_strongest": null, "kinetic_energy_and_motion": "In 100%"}, {"frequency_cm-1": 134, "symmetry": "E", "area_percent_of_strongest": null, "kinetic_energy_and_motion": "Te 66%, In 33%"}, {"frequency_cm-1": 198, "symmetry": "E", "area_percent_of_strongest": null, "kinetic_energy_and_motion": "Ge 76%, In 23%; stretches In–Ge"}, {"frequency_cm-1": 217, "symmetry": "B1", "area_percent_of_strongest": null, "kinetic_energy_and_motion": "Ge 84%, In 16%; stretches In–Ge"}, {"frequency_cm-1": 236, "symmetry": "E", "area_percent_of_strongest": null, "kinetic_energy_and_motion": "Ge 62%, In 38%; stretches In–Ge"}, {"frequency_cm-1": 247, "symmetry": "B2", "area_percent_of_strongest": null, "kinetic_energy_and_motion": "Ge 63%, In 37%; stretches In–Ge"}], "optical_modes_by_where_symmetry_allows_them": {"Raman": "A1 + 3B1", "Raman and infrared": "3B2 + 6E", "neither Raman nor infrared": "2A2"}, "mean_electronic_permittivity": null}, "ground_state": {"method": "r²SCAN+rVV10", "program": "dft", "energy_above_hull_meV_per_atom": 6, "magnetic_order": "none"}, "notes_on_the_results": {"notes": ["In r²SCAN+rVV10 the crystal has almost no gap, so any laser would be in resonance.", "In r²SCAN+rVV10 the least direct gap is only 0.24 eV, under our limit of 0.3 eV, below which the response to a field may not be converged.", "In r²SCAN+rVV10 the least direct gap is only 0.24 eV, under our limit of 0.7 eV, below which a response of third order depends strongly on the gap, and may not be converged. So the lines' areas, the permittivity and any longitudinal frequency are unsettled, and nothing that rests on them counts as a value.", "Its lines under 50 cm⁻¹ aren't counted among the strongest, in the shares or in the efficiencies. They lie close to the laser's own line, and their areas go nearly as the inverse square of an unsure frequency. As calculated, and in percent of the strongest line above 50 cm⁻¹, the area is 6 at 39 cm⁻¹.", "By the unsettled areas, the line of largest area above 50 cm⁻¹, at 129 cm⁻¹ and of symmetry A1, has an efficiency of 27403 × 10⁻⁹ per cm and steradian, and 25% of the area of all the transverse lines above 50 cm⁻¹. Together, they have 109339 × 10⁻⁹ per cm and steradian.", "The line at 247 cm⁻¹ is 81% as strong as the strongest, so a small error could make them change places.", "In the vibration at 129 cm⁻¹, with the largest move of an atom taken as 0.1 Å, the first-order changes of length include +0.05 Å for In–Ge (2.60 Å long) and −0.06 Å for In–Te (2.93 Å long).", "With a least direct gap of only 0.24 eV in r²SCAN+rVV10, the Raman strengths are rough, and in our test a gap of 1.2 eV gave ZnO the wrong strongest line. They grow fast as a gap narrows, so any error in the gap shows in them, and a laser of 2.33 eV that is near the real gap, or above it, gives other strengths, by resonance.", "The remaining notes are on the crystal's structure and ground state.", "In r²SCAN+rVV10, a gap as narrow as this crystal's is often half the real one, or less."]}, "run_times": {"this_property": ["r²SCAN+rVV10 finite-difference Γ-point phonons with their ground state, 2 runs (8 atoms): 67 s (147 k-points) and 3.5 min (600 k-points) on 16 vCPUs (AMD EPYC).", "r²SCAN DFPT permittivity and Born charges with their ground state (8 atoms, 147 k-points, 8×8×8 k-mesh for the density and further k-points of its own for the field's response): 67 s on 16 vCPUs (Intel Xeon).", "r²SCAN DFPT Raman tensors and χ⁽²⁾ with their ground state (8 atoms, 4×4×4 k-mesh, 7×7×7 k-mesh for the density and further k-points of its own for the field's response): 18 min on 16 vCPUs (AMD EPYC).", "Together these used 6.3 vCPU-hours."]}}